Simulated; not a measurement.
{"formula": "Fe10OF19", "space_group": "Amm2", "property": "magnetic ground state among collinear orders", "method": {"name": "r²SCAN+U (U = 2.5 eV on Fe)", "program": "dft", "known_error": "On oxides and halides with a U in our tests, it told rightly whether a magnet has a net moment or is an antiferromagnet in 158 of 184, missed measured ordered moments by 0.3 μB on average, and gave an order to 10 of 11 that really have none. Its competing phases and elements may have used any of our builds. Put on one zero, their energies agreed within 0.13 meV per atom in nine of ten, but about one magnetic run in fifty ended in another state."}, "notes": ["The moments are spins alone, and a site's is that within a sphere whose radius is about 0.4 of its atom's shortest bond.", "A label such as Fe1 counts that element's sites, in the structure's order.", "In our tests on five chlorides and bromides, the gap in r²SCAN with a U was up to 1.5 eV too narrow. We have tested no fluoride, whose gap may be several eV too narrow."], "caution": "Some of these results are doubtful; see the notes after them.", "structure": {"cell": {"a": 3.253, "b": 6.693, "c": 33.291}, "sites": [["Fe", "2a", 0, 0, 0], ["Fe", "2a", 0, 0, 0.1952], ["Fe", "2a", 0, 0, 0.3966], ["Fe", "2a", 0, 0, 0.5975], ["Fe", "2a", 0, 0, 0.798], ["Fe", "2b", 0.5, 0, 0.0895], ["Fe", "2b", 0.5, 0, 0.2961], ["Fe", "2b", 0.5, 0, 0.4967], ["Fe", "2b", 0.5, 0, 0.6976], ["Fe", "2b", 0.5, 0, 0.8989], ["O", "2a", 0, 0, 0.0587], ["F", "2a", 0, 0, 0.1346], ["F", "2a", 0, 0, 0.2553], ["F", "2a", 0, 0, 0.3365], ["F", "2a", 0, 0, 0.4566], ["F", "2a", 0, 0, 0.5383], ["F", "2a", 0, 0, 0.6569], ["F", "2a", 0, 0, 0.7376], ["F", "2a", 0, 0, 0.8578], ["F", "2a", 0, 0, 0.9392], ["F", "4e", 0.5, 0.201, 0.1957], ["F", "4e", 0.5, 0.2013, 0.397], ["F", "4e", 0.5, 0.2014, 0.7967], ["F", "4e", 0.5, 0.204, 0.997], ["F", "4e", 0.5, 0.2068, 0.5988]], "relaxed_in": "r²SCAN+U (U = 2.5 eV on Fe)", "starting_structure": "a calculated one from the Materials Project"}, "values": {"magnetic_order": "ferrimagnetic", "kind_of_order_is_decided_in_this_method": true, "net_moment_μB_per_formula_unit": 1.0, "magnetisation_T": 0.032, "site_moments_μB": {"Fe1": -3.36, "Fe2": -3.44, "Fe3": -3.44, "Fe4": -3.41, "Fe5": -3.44, "Fe6": 3.95, "Fe7": 3.44, "Fe8": 3.43, "Fe9": 3.45, "Fe10": 3.45, "O": 0.28}, "list_of_orders": [{"order": "the ground state's order (spins opposed in none of the Fe1–Fe1 pairs at 3.26 Å, all of the Fe1–Fe6 pairs at 3.44 Å, all of the Fe4–Fe9 pairs at 3.71 Å, all of the Fe3–Fe8 pairs at 3.72 Å, all of the Fe5–Fe9 pairs at 3.72 Å, all of the Fe3–Fe7 pairs at 3.73 Å, all of the Fe4–Fe8 pairs at 3.74 Å and all of the Fe2–Fe6 pairs at 3.89 Å)", "energy_meV_per_magnetic_atom": -35}, {"order": "spins opposed in none of the Fe1–Fe1 pairs at 3.26 Å, all of the Fe1–Fe6 pairs at 3.44 Å, all of the Fe4–Fe9 pairs at 3.71 Å, none of the Fe3–Fe8 pairs at 3.72 Å, all of the Fe5–Fe9 pairs at 3.72 Å, all of the Fe3–Fe7 pairs at 3.73 Å, all of the Fe4–Fe8 pairs at 3.74 Å and all of the Fe2–Fe6 pairs at 3.89 Å", "energy_meV_per_magnetic_atom": -33}, {"order": "spins opposed in none of the Fe1–Fe1 pairs at 3.26 Å, all of the Fe1–Fe6 pairs at 3.44 Å, all of the Fe4–Fe9 pairs at 3.71 Å, all of the Fe3–Fe8 pairs at 3.72 Å, none of the Fe5–Fe9 pairs at 3.72 Å, all of the Fe3–Fe7 pairs at 3.73 Å, all of the Fe4–Fe8 pairs at 3.74 Å and all of the Fe2–Fe6 pairs at 3.89 Å", "energy_meV_per_magnetic_atom": -33}, {"order": "spins opposed in all of the Fe1–Fe1 pairs at 3.26 Å, half of the Fe1–Fe6 pairs at 3.44 Å, half of the Fe4–Fe9 pairs at 3.71 Å, half of the Fe3–Fe8 pairs at 3.72 Å, half of the Fe5–Fe9 pairs at 3.72 Å, half of the Fe3–Fe7 pairs at 3.73 Å, half of the Fe4–Fe8 pairs at 3.74 Å and half of the Fe2–Fe6 pairs at 3.89 Å", "energy_meV_per_magnetic_atom": -27}, {"order": "parallel spins", "energy_meV_per_magnetic_atom": 0}]}, "ground_state": {"method": "r²SCAN+U", "program": "dft", "energy_above_hull_meV_per_atom": 10}, "notes_on_the_results": {"notes": ["By their coarse meshes of k-points, the list's energies can be several meV off.", "Spins are parallel out to 3.25 Å, and opposed in all of the Fe1–Fe6 pairs at 3.39 Å and in all of the Fe4–Fe9 pairs at 3.71 Å.", "This is the lowest state found from 58 collinear starts. The list's distances and energies, per Fe, are from rougher runs with fewer k-points, on the structure relaxed from parallel spins. With the two compared states relaxed and with the full k-points, this state lies 37 meV per Fe below parallel spins. The list leaves out further states, from −33 up.", "The electrons with a U may settle in several states, and this is the lowest that a search found in this cell."]}}